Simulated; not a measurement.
{"material": "amorphous C₆₇Si₂₂H₁₁ at 2.117 g/cm³", "family": "covalent amorphous films", "design": {"base": "C", "second": "Si", "second_percent": 22, "third": "H", "third_percent": 11, "fourth": null, "fourth_percent": 0, "packing": 77}, "nominal_atomic_percent": {"C": 67.0, "H": 11.0, "Si": 22.0}, "method": "One cell of this glass, which learned potentials quenched from the melt and DFT then relaxed. One cell's values scatter about the glass's. Springs hindered gas molecules from forming while it was hot, and where there is Si they also hinder any O from bonding to C or H. The density is an input. So fast a quench leaves far more dangling bonds than a real film has, and the composition may really crystallise or unmix. VASP then calculated the cells in r²SCAN+rVV10 at one k-point, without spin. A cell counts as relaxed if no force is over 0.15 eV/Å. A learned potential proposes how the ions follow a strain or a field, and directions in which it slides are pinned. That can leave one cell's modulus a fifth too high. The moduli are Voigt's averages, an upper bound. Neighbours are counted within 0.4 Å of the sum of their covalent radii but not across four-membered rings, and their means are over the atoms other than hydrogen. The mean bond length averages each kind of bond's median, and leaves out bonds to hydrogen. The formation energy is from the elements' crystals and molecules, whose runs had their own cutoff and k-meshes, with no correction. The electrons' responses are plain r²SCAN's. The spectrum is of independent electrons on a finer mesh, with the empty bands raised by HSE06's shift. The index is at 633 nm, from ε∞ in a finite field, with that spectrum's dispersion. A defect's absorption can pull a cell's index below √ε∞.", "check_against_measurements": {"summary": "Against measurements on deposited films, at their measured densities, this method's mean error, and its root-mean-square error in a change, were: Young's modulus 15% high and 31% (9 cases, and 4 with no value); index 31% high and 76% (10 cases, and 7 with no value); dielectric constant κ 4% low and 23% (13 cases, and 1 with no value). Over amorphous materials of all sorts, they were 1% high and 2% for 50 bond lengths, and 1% high and 13% for 53 coordination numbers. The index did no better than predicting no change. No formation energy or thermal conductivity was compared.", "properties": {"Young's modulus": {"bar": "missed, with an error in a change of 31%, against a bar of 22% and 143% for predicting no change", "least_change_taken_as_resolved": "37%"}, "dielectric constant κ": {"bar": "missed, with an error in a change of 23%, against a bar of 15% and 40% for predicting no change", "least_change_taken_as_resolved": "27%"}, "mean bond length": {"bar": "missed, with an error in a change of 2.7% among films, against a bar of 2% and 22% for predicting no change", "least_change_taken_as_resolved": "4%"}, "mean coordination number": {"bar": "missed, with an error in a change of 13% (15% among films), against a bar of 10% and 69% for predicting no change", "least_change_taken_as_resolved": "17%"}}, "failed": {"refractive index": "an error in a change of 76%, against a bar of 3.5% and 18% for predicting no change"}}, "atoms_in_the_cell": {"C": 73, "H": 12, "Si": 24}, "density_g_per_cm3": 2.117, "youngs_modulus_gpa": 161.224, "mean_coordination": 3.34, "mean_bond_length_angstrom": 1.691, "formation_energy_ev_per_atom": 0.443, "pressure_gpa": -0.413, "bulk_modulus_gpa": 108.819, "shear_modulus_gpa": 64.332, "hse06_gap_between_levels_at_gamma_ev": 0.526, "failures": ["It gave no response to a field. Its gap in r²SCAN is under 0.25 eV, which is too narrow for a finite field."], "structure_from_the_learned_potential": {"cubic_cell_side_angstrom": 10.703, "positions_angstrom": {"C": [[1.669, 5.446, 7.767], [9.898, 6.498, 8.359], [4.673, 9.976, 4.845], [4.422, 0.46, 1.242], [4.032, 2.808, 6.513], [7.561, 3.763, 9.09], [2.206, 7.255, 2.121], [5.09, 7.884, 4.006], [9.725, 1.463, 3.984], [3.672, 2.923, 5.145], [1.161, 3.674, 0.218], [9.989, 0.066, 3.932], [7.443, 1.449, 5.751], [0.598, 8.887, 2.989], [2.081, 6.646, 5.845], [4.819, 10.089, 3.43], [2.405, 6.693, 3.423], [5.682, 5.344, 5.474], [3.124, 3.496, 7.565], [9.874, 5.018, 10.439], [2.737, 4.785, 7.184], [9.992, 4.948, 4.672], [8.549, 6.925, 8.483], [5.72, 5.958, 1.973], [2.618, 3.064, 8.851], [0.584, 4.11, 4.172], [7.398, 1.61, 1.705], [3.848, 1.482, 0.503], [5.833, 7.173, 1.122], [3.682, 9.236, 9.651], [1.039, 4.969, 8.902], [9.543, 2.233, 2.82], [7.493, 6.08, 9.142], [10.137, 8.127, 6.504], [10.596, 8.804, 5.331], [1.064, 8.561, 4.436], [3.126, 5.565, 5.995], [8.928, 8.723, 6.897], [1.839, 7.259, 4.573], [1.688, 3.106, 1.387], [1.791, 9.258, 0.796], [3.325, 5.518, 3.414], [9.497, 0.638, 0.964], [1.034, 10.425, 0.536], [9.753, 9.888, 5.065], [5.119, 8.75, 2.913], [10.702, 0.054, 1.462], [4.605, 5.951, 6.113], [2.864, 7.262, 10.534], [6.696, 2.516, 6.605], [7.261, 4.822, 8.277], [8.772, 1.504, 1.758], [9.577, 1.934, 7.372], [2.793, 6.573, 1.021], [1.228, 6.529, 6.975], [0.044, 0.749, 9.236], [10.67, 7.08, 7.275], [5.385, 8.427, 1.54], [9.014, 4.155, 5.645], [4.587, 0.524, 2.685], [10.486, 5.509, 9.24], [1.548, 8.482, 1.951], [8.693, 9.918, 6.091], [4.798, 8.646, 5.206], [10.591, 4.238, 0.605], [2.65, 8.652, 10.532], [10.691, 1.42, 7.961], [8.109, 8.072, 7.809], [1.665, 3.874, 9.567], [1.169, 0.511, 9.996], [5.259, 2.233, 7.049], [7.803, 0.187, 6.501], [10.692, 10.223, 2.816]], "H": [[8.499, 8.747, 2.483], [10.359, 5.789, 5.258], [7.973, 6.608, 4.463], [6.98, 1.204, 4.791], [9.489, 4.325, 6.622], [4.429, 0.1, 5.496], [9.465, 9.176, 10.064], [0.912, 1.393, 7.382], [6.859, 0.891, 1.094], [0.486, 3.12, 4.641], [9.942, 7.641, 0.949], [1.816, 9.338, 4.671]], "Si": [[6.584, 2.826, 2.729], [9.154, 2.274, 5.578], [5.081, 0.957, 8.31], [3.477, 2.965, 1.554], [2.886, 1.37, 9.613], [5.129, 6.086, 3.811], [4.441, 2.251, 3.539], [7.266, 4.903, 2.001], [4.675, 7.759, 6.834], [3.916, 5.219, 1.649], [4.011, 7.414, 9.087], [9.678, 7.856, 2.386], [9.198, 10.627, 9.955], [6.428, 8.676, 8.285], [3.324, 10.195, 8.055], [7.302, 0.098, 8.424], [6.125, 7.08, 9.942], [7.875, 2.283, 8.12], [8.064, 4.872, 10.493], [2.546, 4.351, 4.6], [5.008, 9.707, 0.261], [7.105, 4.419, 6.301], [8.871, 5.943, 3.474], [0.159, 3.486, 2.381]]}}, "structure_relaxed_by_dft": {"cubic_cell_side_angstrom": 10.703, "positions_angstrom": {"C": [[1.722, 5.484, 7.781], [9.922, 6.491, 8.349], [4.66, 9.913, 4.919], [4.266, 0.443, 1.34], [4.048, 2.835, 6.518], [7.567, 3.761, 9.128], [2.181, 7.233, 2.089], [5.142, 7.845, 4.05], [9.71, 1.451, 3.976], [3.652, 2.92, 5.163], [1.192, 3.681, 0.22], [9.965, 0.056, 3.917], [7.479, 1.461, 5.737], [0.589, 8.895, 2.969], [2.111, 6.662, 5.838], [4.755, 10.046, 3.494], [2.411, 6.698, 3.411], [5.727, 5.298, 5.43], [3.176, 3.528, 7.591], [9.897, 5.02, 10.437], [2.799, 4.828, 7.199], [10.01, 4.987, 4.641], [8.579, 6.921, 8.485], [5.74, 5.923, 1.961], [2.674, 3.1, 8.868], [0.576, 4.126, 4.148], [7.334, 1.569, 1.751], [3.806, 1.5, 0.554], [5.819, 7.163, 1.134], [3.634, 9.23, 9.614], [1.079, 4.989, 8.91], [9.498, 2.205, 2.786], [7.515, 6.092, 9.155], [10.159, 8.124, 6.5], [10.606, 8.806, 5.313], [1.078, 8.581, 4.409], [3.15, 5.581, 5.977], [8.954, 8.718, 6.894], [1.864, 7.277, 4.549], [1.704, 3.059, 1.393], [1.716, 9.23, 0.748], [3.345, 5.52, 3.389], [9.442, 0.62, 0.912], [0.997, 10.43, 0.517], [9.746, 9.866, 5.041], [5.083, 8.719, 2.963], [10.641, 0.05, 1.432], [4.684, 5.898, 6.137], [2.809, 7.234, 10.49], [6.722, 2.556, 6.591], [7.301, 4.834, 8.294], [8.706, 1.451, 1.749], [9.58, 1.99, 7.373], [2.774, 6.557, 0.993], [1.267, 6.55, 6.968], [0.058, 0.808, 9.215], [10.693, 7.083, 7.271], [5.314, 8.389, 1.573], [9.061, 4.205, 5.636], [4.493, 0.506, 2.781], [10.51, 5.507, 9.242], [1.5, 8.454, 1.913], [8.704, 9.909, 6.079], [4.86, 8.589, 5.273], [10.641, 4.244, 0.605], [2.569, 8.623, 10.484], [0.004, 1.484, 7.946], [8.148, 8.064, 7.812], [1.713, 3.905, 9.583], [1.166, 0.554, 10.0], [5.298, 2.258, 7.014], [7.828, 0.188, 6.481], [10.657, 10.215, 2.792]], "H": [[8.436, 8.774, 2.442], [10.387, 5.844, 5.208], [7.976, 6.646, 4.45], [6.984, 1.216, 4.787], [9.556, 4.353, 6.613], [4.407, 0.03, 5.579], [9.526, 9.182, 9.959], [0.922, 1.442, 7.345], [6.756, 0.898, 1.116], [0.486, 3.152, 4.667], [9.896, 7.66, 0.902], [1.815, 9.382, 4.639]], "Si": [[6.657, 2.792, 2.889], [9.18, 2.314, 5.558], [5.104, 0.924, 8.182], [3.489, 2.974, 1.597], [2.876, 1.375, 9.615], [5.128, 6.052, 3.802], [4.445, 2.242, 3.586], [7.281, 4.852, 2.012], [4.79, 7.662, 6.893], [3.928, 5.223, 1.614], [4.004, 7.386, 9.088], [9.62, 7.876, 2.344], [9.24, 10.644, 9.895], [6.481, 8.634, 8.334], [3.271, 10.293, 8.058], [7.33, 0.077, 8.379], [6.131, 7.07, 9.973], [7.873, 2.316, 8.118], [8.092, 4.86, 10.519], [2.534, 4.365, 4.6], [4.615, 9.615, 0.434], [7.187, 4.469, 6.306], [8.863, 5.96, 3.458], [0.152, 3.438, 2.37]]}}, "run_times": ["melt and quenches on learned NEPs in LAMMPS, and an anneal on PET-MAD-S 1.6, 6 runs (109 atoms): 5,145 to 5,301 s each on 4 vCPUs (AMD EPYC).", "r²SCAN+rVV10 relaxation in VASP, 5 runs (109 atoms): 280 to 1,528 s each on 16 vCPUs (AMD EPYC, Intel Xeon).", "a step, with no result, 3 runs: 47 to 96 s each on 16 vCPUs (AMD EPYC, Intel Xeon).", "r²SCAN+rVV10 elastic constants in VASP, 5 runs (109 atoms): 721 to 1,153 s each on 16 vCPUs (AMD EPYC).", "HSE06 levels in VASP, 3 runs (109 atoms): 94 to 114 s each on 16 vCPUs (AMD EPYC).", "r²SCAN optical spectrum in VASP, 3 runs (109 atoms): 456 to 596 s each on 16 vCPUs (AMD EPYC, Intel Xeon)."]}